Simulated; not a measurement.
{"formula": "ErCrO3", "space_group": "Pnma", "property": "effective masses", "method": {"name": "r²SCAN+U without spin–orbit coupling or phonons, as the bare bands' conductivity masses, averaged over each edge's carriers at 300 K", "program": "Our DFT code and BoltzTraP2 26.3.1"}, "notes": ["A carrier's mass is the harmonic mean over directions.", "The distance to the next band is the least at one k-point, among the states within 0.1 eV of the edge.", "Real 4f levels, which are left out, can lie within the gap, and then take the place of a band edge.", "The moments are held in their order, which a real crystal may have lost at 300 K. Another order, even of nearly the same energy, can halve or double a heavy mass.", "These masses can depend strongly on the U, and with the same U two codes differed by a quarter in one of our tests. Real carriers in such a crystal may hop as small polarons, which are left out.", "Coordinates of k are in the reciprocal axes of the conventional cell.", "The remaining notes are on the crystal's structure and ground state.", "Er is calculated as trivalent, with its 4f electrons held in the core, so their moment and levels are left out. Its PAW file is pslibrary's, regenerated with an added f projector that was set by agreement with VASP.", "In our tests on oxides, the gap in r²SCAN with a U missed measured ones by 0.5 eV on average, and was about as often too wide as too narrow.", "r²SCAN+U can choose the wrong magnetic order, or give one to a crystal that really has none."], "caution": "Some of these results are doubtful; see the notes after them.", "structure": {"cell": {"a": 5.515, "b": 7.496, "c": 5.191}, "sites": [["Er", "4c", 0.0709, 0.25, 0.4799], ["Cr", "4a", 0, 0, 0], ["O", "4c", 0.4602, 0.25, 0.6134], ["O", "8d", 0.1964, 0.5574, 0.6908]], "relaxed_in": "r²SCAN+U (U = 1 eV on Cr)", "starting_structure": "a measured one from the Crystallography Open Database"}, "values": {"electron_mass_mₑ": 1.4, "electron_masses_by_direction_mₑ": {"along a": 1.3, "along c": 1.3, "along b": 1.6}, "electron_density_of_states_mass_mₑ": 4.0, "effective_density_of_conduction_states_at_300_K_per_cm3": 2e+20, "conduction_bottom_at": "Γ", "distance_to_the_next_conduction_band_of_its_spin_eV": 0.0, "hole_mass_mₑ": 3.8, "hole_masses_by_direction_mₑ": {"along a": 3.3, "along c": 3.9, "along b": 4.2}, "hole_density_of_states_mass_mₑ": 8.3, "effective_density_of_valence_states_at_300_K_per_cm3": 6e+20, "valence_top_at": "zone-boundary point k = (0.5, 0, 0.5)", "distance_to_the_next_valence_band_of_its_spin_eV": 0.0}, "ground_state": {"method": "r²SCAN+U", "program": "our DFT code", "energy_above_hull_meV_per_atom": 0, "magnetic_order_without_4f_moments": "antiferromagnetic"}, "notes_on_the_results": {"notes": ["Two bands of one spin meet at the valence top.", "The remaining notes are on the crystal's structure and ground state.", "Learned potentials relaxed some other structures of this formula and put them higher, and DFT didn't calculate them, so one may still be lower."], "on_the_method": {"known_error": "We have no test on magnets or on bands as narrow as its holes', whose masses depend strongly on the functional and the U, and whose real carriers often hop as small polarons."}}, "run_times": {"this_property": ["Our DFT code, r²SCAN+U single point with band energies, 7 runs (20 atoms, 200 k-points, spin-polarised): from 17 s (bands at 1 k-point) to 56 s (bands at 320 k-points) on 16 vCPUs (AMD EPYC), summing to 4.5 min.", "BoltzTraP2, band interpolation and Boltzmann transport (20 atoms, 18 bands, 630 irreducible k-points): 38 s on 4 vCPUs (Intel Xeon).", "Together these used 75 vCPU-minutes."]}}